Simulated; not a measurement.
{"formula": "CaMnF4", "space_group": "C2/c", "property": "Bader charges", "method": {"name": "r²SCAN+U (U = 1.7 eV on Mn), with Bader's analysis of the density", "program": "our DFT code", "known_error": "In our tests on over 100 crystals, our DFT code's and VASP's mean charges of an element differed by 0.01 e in the median, and by about 0.3 e at most, in perchlorates, where our DFT code's match a calculation with all the electrons."}, "notes": ["A Bader charge is not an oxidation state: in a salt it's usually smaller, and in an alloy it also counts how the atoms share the space.", "Our own script averages the atoms' charges, and gives any maximum of the density on a bond between two like atoms of a non-metal or metalloid to those atoms.", "The remaining notes are on the crystal's structure and ground state.", "In our tests on five chlorides and bromides, the gap in r²SCAN with a U was up to 1.5 eV too narrow. We have tested no fluoride, whose gap may be several eV too narrow.", "r²SCAN+U can choose the wrong magnetic order, or give one to a crystal that really has none."], "caution": "The crystal's structure or ground state is in some doubt; see the notes after the results.", "values": {"mean_charges_e": {"Ca": 1.7, "Mn": 1.65, "F": -0.84}, "mean_basin_volumes_Å3": {"Ca": 11.2, "Mn": 10.4, "F": 14.2}}, "structure": {"cell": {"a": 7.224, "b": 10.935, "c": 5.306, "beta": 131.58}, "sites": [["Ca", "4e", 0, 0.1327, 0.25], ["Mn", "4e", 0, 0.6009, 0.25], ["F", "8f", 0.1707, 0.2797, 0.663], ["F", "8f", 0.2491, 0.4773, 0.2431]], "relaxed_in": "r²SCAN+U (U = 1.7 eV on Mn)", "starting_structure": "a calculated one from the Alexandria database"}, "ground_state": {"method": "r²SCAN+U", "program": "our DFT code", "energy_above_hull_meV_per_atom": 12, "magnetic_order": "ferromagnetic", "kind_of_order_is_decided_in_this_method": false}, "notes_on_the_results": {"notes": ["The remaining notes are on the crystal's structure and ground state.", "The magnetic order is undecided, since the lowest states are too close to rank with confidence.", "The gap depends on the order: in r²SCAN+U and on the same k-points, another state, with opposed spins and no net moment, has a gap that is 0.38 eV wider."]}, "run_times": {"this_property": ["Our DFT code, r²SCAN+U single point with Bader charges (12 atoms, 256 k-points, spin-polarised): 22 s on 16 vCPUs (AMD EPYC)."]}}